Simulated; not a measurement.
{"formula": "TiCuSi", "space_group": "P-62m", "property": "Bader charges", "method": {"name": "r²SCAN, with Bader's analysis of the density", "program": "our DFT code", "known_error": "In our tests on over 100 crystals, our DFT code's and VASP's mean charges of an element differed by 0.01 e in the median, and by about 0.3 e at most, in perchlorates, where our DFT code's match a calculation with all the electrons."}, "notes": ["Sites are numbered by element in the order of the structure's list, and are given only where an element's atoms differ by 0.05 e or more.", "A Bader charge is not an oxidation state: in a salt it's usually smaller, and in an alloy it also counts how the atoms share the space.", "Our own script averages the atoms' charges, and gives any maximum of the density on a bond between two like atoms of a non-metal or metalloid to those atoms.", "Electrons between the atoms, as in an electride, count as an atom's unless the density has a maximum there.", "The remaining notes are on the crystal's structure and ground state.", "r²SCAN can give a metal moments that are too large, or that the real one lacks, and can choose the wrong order."], "caution": "The crystal's structure or ground state is in some doubt; see the notes after the results.", "structure": {"cell": {"a": 6.128, "c": 3.784}, "sites": [["Ti", "3f", 0.4253, 0, 0], ["Cu", "3g", 0.7568, 0, 0.5], ["Si", "1a", 0, 0, 0], ["Si", "2d", "1/3", "2/3", 0.5]], "relaxed_in": "r²SCAN", "starting_structure": "a calculated one from the Alexandria database"}, "values": {"mean_charges_e": {"Ti": 1.33, "Cu": -0.42, "Si": -0.91}, "charges_of_unlike_sites_e": {"Si1": -0.59, "Si2": -1.07}, "mean_basin_volumes_Å3": {"Ti": 10.5, "Cu": 13.2, "Si": 17.3}}, "ground_state": {"method": "r²SCAN", "program": "our DFT code", "energy_above_hull_meV_per_atom": 25, "magnetic_order": "antiferromagnetic"}, "repeats": [{"of": "Bader's analysis", "report": ["The program critic2 divided VASP's r²SCAN density of our DFT code's structure among the atoms by Bader's method.", "Bader charges, in e, as each element's mean: Ti +1.29, Cu −0.42 and Si −0.87.", "Where an element's atoms differ, their charges by site are: Si1 −0.56 and Si2 −1.02."]}], "notes_on_the_results": {"notes": ["The remaining notes are on the crystal's structure and ground state.", "The crystal lies 25 meV per atom above another structure of this formula, one from the Materials Project in space group Pnma."]}, "run_times": {"this_property": ["Our DFT code, r²SCAN single point with Bader charges (18 atoms, 448 k-points, spin-polarised): 24 s on 16 vCPUs (AMD EPYC)."]}}